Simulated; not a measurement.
{"formula": "LaOCl", "space_group": "P4/nmm", "property": "relaxed structure and ground state", "method": {"name": "r²SCAN+D4", "program": "dft", "in_general": "The crystal is relaxed with density functional theory in a plane-wave PAW code, using r²SCAN+D4, with spin. That is r²SCAN, a meta-GGA functional, with the D4 correction for dispersion forces. DFT starts from a learned potential's guess (PET-MAD or PET-OMat) where that lies near the starting structure, and from the starting structure too where the guess goes far. A few collinear magnetic orders are tried wherever a moment survives, and the relaxation keeps the starting symmetry unless such an order lowers it. All this is at 0 K, for perfectly ordered crystals, without zero-point energy, spin–orbit coupling or a Hubbard U. D4 adds an attraction between pairs of atoms, whose strength goes by their elements, their numbers of neighbours and their estimated charges, and a term for triples. For many elements the pairs' strength can change abruptly with the number of neighbours, which put steps of up to 40 meV per atom in the energies of their measured crystals as we scaled the cells. Such steps turned up with Be, Na, Mg, K, Ca, Cr, Mn, Fe, Co, Ni, Rb, Sr, Tc, Ru, Pd, In, Sn, Cs, Ba, Eu, Re, Os, Tl and Pb, though seldom with some of them. Smaller ones, of up to about 7 meV per atom, also turned up with some of the other elements, most often Mo and W."}, "values": {"volume_Å3_per_atom": 19.45, "density_g_per_cm3": 5.42, "formation_energy_eV_per_atom": -3.575, "band_gap_eV": 4.54, "least_direct_gap_eV": 4.54, "magnetic_order": "none"}, "structure": {"origin_choice": 2, "cell": {"a": 4.109, "c": 6.913}, "sites": [["La", "2c", 0.25, 0.25, 0.1751], ["O", "2a", 0.75, 0.25, 0], ["Cl", "2c", 0.25, 0.25, 0.6312]], "relaxed_in": "r²SCAN+D4", "starting_structure": "a measured one from the Crystallography Open Database", "before_relaxation": {"space_group": "P4/nmm", "origin_choice": 2, "cell": {"a": 4.12, "c": 6.883}, "sites": [["La", "2c", 0.25, 0.25, 0.1756], ["O", "2a", 0.75, 0.25, 0], ["Cl", "2c", 0.25, 0.25, 0.6299]]}}, "measured": ["Measured at 293 K: a = 4.120 Å and c = 6.883 Å (Maslen et al., Acta Crystallographica B, 1996; COD 2101549). The relaxed volume is 0.1% smaller. In the measured cell, the relaxed fractional coordinates put every atom within 0.01 Å of its measured place."], "notes_on_the_results": {"notes": ["Relaxed LaOCl: space group P4/nmm, 6 atoms in the primitive cell, 19.45 Å³ per atom, 5.42 g/cm³", "Neighbours: La has 4 O at 2.38 Å and 5 Cl (1 at 3.15 and 4 at 3.20 Å) [1 more Cl at 3.76 Å]. O has 4 La at 2.38 Å. Cl has 5 La (1 at 3.15 and 4 at 3.20 Å). The shortest La–La distance is 3.78 Å.", "Formation energy: −3.575 eV per atom, from double hcp La (space group P6_3/mmc), O₂ molecules and Cl₂ molecules.", "Magnetism: no moments survive from a start with parallel spins.", "Band gap (r²SCAN+D4): 4.54 eV, direct, at Γ. The valence bands are as high at a point near k = (0.23, 0, 0.5), to within 0.01 eV. Here k is in the reciprocal axes of the conventional cell."]}, "run_times": {"this_calculation": ["r²SCAN+D4 single point, 2 runs (6 atoms): 4 s (72 k-points, spin-polarised) and 6 s (384 k-points) on 4 vCPUs (AMD EPYC).", "r²SCAN+D4 relaxation (6 atoms, 72 k-points, 6 steps): 5 s on 4 vCPUs (AMD EPYC).", "r²SCAN+D4 single point with band energies, 2 runs (6 atoms, 72 k-points): 3 s (bands at 10 k-points) and 4 s (bands at 63 k-points) on 4 vCPUs (AMD EPYC).", "Together these used 88 vCPU-seconds."]}}